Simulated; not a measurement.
{"formula": "Ba4TiNb3O12", "space_group": "Im-3m", "property": "plasma frequency and Fermi velocity", "method": {"name": "r²SCAN+U (U = 1.4 eV on Ti)", "program": "The DFT code and BoltzTraP2 26.3.1", "known_error": "In our tests on 28 metals, its plasma frequencies missed the measured ones by 13% in the median and were mostly too high, most of all in the magnets Fe and FeSn, at 1.7 and 2.6 times the measured."}, "notes": ["BoltzTraP2 interpolated the bands from 84 irreducible k-points. The sums over the Fermi surface are at 300 K, without spin–orbit coupling. The plasma frequency is Drude's, unscreened. All electrons are taken to have one mean free path λ, which isn't calculated. Correlations that make electrons heavier are left out."], "caution": "The crystal's structure or ground state is in some doubt; see the notes after the results.", "values": {"plasma_frequency_eV": 4.03, "rms_fermi_velocity_1e5_m_per_s": 5.86, "resistivity_times_mean_free_path_1e-16_ohm_m2": 17.8}, "structure": {"cell": {"a": 8.153}, "sites": [["Ba", "8c", 0.25, 0.25, 0.25], ["Ti", "2a", 0, 0, 0], ["Nb", "6b", 0, 0.5, 0.5], ["O", "12d", 0.25, 0, 0.5], ["O", "12e", 0.2494, 0, 0]], "relaxed_in": "r²SCAN+U (U = 1.4 eV on Ti)", "starting_structure": "a calculated one from the Alexandria database"}, "ground_state": {"method": "r²SCAN+U", "program": "dft", "energy_above_hull_meV_per_atom": 2, "magnetic_order": "none"}, "notes_on_the_results": {"notes": ["On their own k-mesh, these sums have 0.25 states per eV and atom at the Fermi level.", "The remaining notes are on the crystal's structure and ground state.", "The ground state's Fermi level lies about 0.9 eV above a gap of about 2.7 eV, with 3 electrons between them for every 20 atoms.", "The crystal comes out as a metal with its U, which suits insulators: a U favours moments, and an order of charges or orbitals that would open a gap can be missed."]}, "run_times": {"this_property": ["r²SCAN+U single point with band energies, 5 runs (20 atoms, 7×7×7 k-mesh): from 7 s (bands at 20 k-points) to 40 s (bands at 320 k-points) on 16 vCPUs (AMD EPYC), summing to 1.7 min.", "BoltzTraP2, band interpolation and Boltzmann transport, 3 runs (20 atoms): from 3 s (3 bands, 20 irreducible k-points) to 3 s (5 bands, 84 irreducible k-points) on 4 vCPUs (Intel Xeon), summing to 9 s.", "Together these used 27 vCPU-minutes."]}}